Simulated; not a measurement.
{"property": "hyperfine couplings of a paramagnetic defect, as ESR and ENDOR would see them", "host": "hexagonal La₂O₃", "formula": "La2O3", "defect": "C on a site of O", "symbol": "C_O", "charge": -1, "spin_S": "1/2", "lies_on": "site 1 of O's 2 kinds (6 La at a mean 2.73 Å in the crystal)", "method": "Every coupling is calculated by DFT, and not measured, in the plane-wave PAW program VASP 6.6.1 (a patched build), with the tensors as in Szász, Hornos, Marsman and Gali (Phys. Rev. B 88, 075202). Each is under its method's name: the screened hybrid HSE06; DD-PBE0, an unscreened hybrid with a share of 1/ε∞ = 0.225 of exact exchange (with ε∞ from r²SCAN in our DFT code); the meta-GGA r²SCAN; or the GGA PBEsol. With less exact exchange a trapped carrier tends to spread further. The cell has 120 sites, on r²SCAN's lattice from our DFT code, with the Γ point alone, a cutoff of 400 eV and the PAW files C, La_GW and O. The starting structure and the spin came from an earlier search over sites, shapes and spins, in r²SCAN and HSE06 in our DFT code. HSE06 relaxed it at that spin, aiming at forces under 0.05 eV/Å. Each method was then made self-consistent at that one structure and spin, from HSE06's orbitals. The contact term includes VASP's perturbative term for the core's polarisation at C and O, which VASP finds with a GGA's potential in every method. It leaves out the frozen core's polarisation at La. No quadrupole coupling is given for La, as the field gradient there depends too much on the PAW file or on spin–orbit coupling. The calculation is scalar-relativistic, with no spin–orbit coupling, and so has no g shift and no orbital term. It has no vibrations either. Nuclear spins, moments and abundances are from EasySpin's table, after Stone (IAEA INDC(NDS)-0658 and 0650).", "lab_check": "For nuclei other than transition-metal guests' own, the method passed its check against 73 measured couplings of 45 centres: HSE06's median error in a coupling's size was 7%, with 65 within 30%. DD-PBE0's was 7%, r²SCAN's 10% and PBEsol's 19%. HSE06's median error in 16 measured quadrupole couplings' sizes was 8%, and 58 of 71 centres had the point group of their source's model. Signs weren't checked, and many of the measured values were read from abstracts or from others' tables. Another 8 measured centres have no finished calculation.", "known_error": "In tests in HSE06 on a few centres, the largest coupling of the atom with the most spin changed by up to 7% in a cell twice as large (5 centres, in SiC, AlN, Si₃N₄ and HfO₂), by up to 3% with a higher cutoff and finer grids (9 centres), and by under 1% when relaxed further (10). In the first two of those tests, weaker couplings changed by up to 11% and 6%. All of those were at the Γ point. For five more centres in smaller cells of InGaZnO₄, In₂O₃ and ZnO, three of them at a mean-value point, the higher cutoff and finer grids changed none by over 4%. In narrower gaps the spin reaches further, and the errors are larger: for Se⁺ in Si, in PBEsol, 512 sites on a mesh changed the nearest Si's coupling by about 20%, and a weaker one by over a factor of two. Each PAW file was tested on a few small radicals or free ions, against all-electron X2C in PySCF in the same functional, with the coupling's operator by our own code. Each isotope below has VASP's error in a for the worst test with s-like spin, and for the worst with pure p or d spin, whose a comes from polarisation alone, where there was such a test. Those errors are percentages of the all-electron HSE06 value, and a positive one lies on the side away from zero. With p or d spin, much of r²SCAN's and PBEsol's difference from HSE06 in a is this error in the core's treatment, so b and the atoms' spins compare the functionals more fairly. The field gradients weren't tested in that way. Quadrupole couplings of B, Zn, Ga, Ge and In may be somewhat off. Searching 61 defects again, with three times the random moves, found a lower state at 7 of their 183 stable charges (4%).", "definitions": "Couplings are for H = S·A·I, with the state's whole spin S, and include the sign of the isotope's magnetic moment. The isotropic part a is the contact term. The axial part b is half of the dipolar principal value of largest size, so an axial tensor has a + 2b along its axis and a − b across it. At g = 2, 28.0 MHz splits a line by 1 mT. Vzz is the electric field gradient's principal value of largest size, and η is |Vxx − Vyy|/|Vzz|. In the methods other than HSE06, b and Vzz are from the principal values whose axes lie nearest to HSE06's. An atom's spin is the net spin, in electrons, of all the space that is nearer to it than to any other atom, so a vacancy's is shared among its neighbours. The parts by angular momentum are those within its PAW sphere, which misses much of a diffuse orbital and can take in some of a neighbour's. Places are in Å from the defect's middle. They and the axes are in the Cartesian frame of the primitive cell below. A small v is a vacancy.", "notes": ["A list of an atom's neighbours stops at twelve, so more can lie within its range of lengths."], "structure_in_HSE06": {"in_words": "One C lies on a 6-fold site of O, with 6 La at 2.73 to 2.74 Å and 6 O at 3.20 to 3.21 Å.", "atoms_as_element_x_y_z_spin": ["C 0.00 0.00 0.00 0.80", "La 1.96 1.13 -1.53 0.02", "La 1.96 -1.13 1.53 0.02", "La -1.96 -1.13 1.53 0.02", "La -1.96 1.13 -1.53 0.02", "La 0.00 -2.27 -1.53 0.02", "La 0.00 2.27 1.53 0.02", "O 0.00 -2.29 2.23 0.01", "O 0.00 2.29 -2.23 0.01", "O 1.99 -1.16 -2.23 0.01", "O -1.99 1.16 2.23 0.01", "O 1.99 1.16 2.23 0.01", "O -1.99 -1.16 -2.23 0.01"]}, "spin_on_all_atoms_by_element": {"HSE06": {"C": 0.8, "La": 0.12, "O": 0.08}, "DD-PBE0": {"C": 0.8, "La": 0.13, "O": 0.08}, "r²SCAN": {"C": 0.79, "La": 0.13, "O": 0.08}, "PBEsol": {"C": 0.76, "La": 0.14, "O": 0.09}}, "isotopes": {"¹³C": {"I": "1/2", "γ/2π_MHz/T": 10.708, "natural_abundance_percent": 1.07, "tests_on_radicals": {"with s-like spin": {"all_electron_a_in_HSE06_MHz": 288, "VASP's_error_percent": {"HSE06": 1, "r²SCAN": 9, "PBEsol": 5}}, "with pure p spin": {"all_electron_a_in_HSE06_MHz": 83.2, "VASP's_error_percent": {"HSE06": 5, "r²SCAN": 40, "PBEsol": 19}}, "VASP's_error_in_b_in_HSE06_percent": 3}}, "¹³⁹La": {"I": "7/2", "γ/2π_MHz/T": 6.061, "Q_barn": 0.2, "natural_abundance_percent": 99.91, "tests_on_radicals": {"with pure d spin": "none", "with s-like spin": {"all_electron_a_in_HSE06_MHz": 2920, "VASP's_error_percent": {"HSE06": -8, "r²SCAN": -11, "PBEsol": -17}}, "VASP's_error_in_b_in_HSE06_percent": -2}}, "¹⁷O": {"I": "5/2", "γ/2π_MHz/T": -5.774, "Q_barn": -0.0256, "natural_abundance_percent": 0.038, "tests_on_radicals": {"with s-like spin": {"all_electron_a_in_HSE06_MHz": -275, "VASP's_error_percent": {"HSE06": 3, "r²SCAN": 15, "PBEsol": 6}}, "with pure p spin": {"all_electron_a_in_HSE06_MHz": -58.8, "VASP's_error_percent": {"HSE06": 5, "r²SCAN": 69, "PBEsol": 19}}, "VASP's_error_in_b_in_HSE06_percent": 2}}}, "about_the_shells": "No symmetry was imposed on the runs. The approximate point group has those of the crystal's operations that keep the nearby atoms within 0.07 Å (0.2 Å in a flexible network, if its bonds match), and the main spins and their couplings within 15%, in HSE06 or on a mesh if one was run. Spins and tensors are averaged over it, since the supercell and its k-point often have less symmetry than the defect. Where they split like nuclei by more than that, the group found is too low. A shell is the nuclei of one element that lie about as far from the defect's middle and whose principal values match within about 5% of the largest, by symmetry or by chance. Its values are their mean, and its place, neighbours and axis are those of one of them. Only the defect's own atoms, those with the most spin and the most strongly coupled are given, and none that lies nearly as close to the defect's image in the next cell. The values are for one frozen structure, whose spin can be gathered on fewer atoms than ESR finds. A real centre that hops or tunnels between like distortions shows their average, and one on another of the host's sites may differ.", "approximate_point_group": "D3d", "shells": [{"nucleus": "¹³C", "count": 1, "role": "the defect's own and the one with the most spin in HSE06", "place_Å": "0.00 0.00 0.00", "neighbours": "6 La at 2.73 to 2.74 Å", "spin_on_each_atom": {"HSE06": 0.798, "DD-PBE0": 0.795, "r²SCAN": 0.793, "PBEsol": 0.762}, "spin_in_its_sphere_in_HSE06": {"s": 0.014, "p": 0.334}, "isotropic_a_MHz": {"HSE06": 16.5, "DD-PBE0": 16.0, "r²SCAN": 77.9, "PBEsol": 27.1}, "core's_part_of_a_in_HSE06_MHz": -68.1, "axial_b_MHz": {"HSE06": 55.4, "DD-PBE0": 55.4, "r²SCAN": 57.0, "PBEsol": 52.2}, "principal_values_in_HSE06_MHz": [127, -38.9, -38.9], "axis_of_b_in_HSE06": "0.00 0.00 1.00"}, {"nucleus": "¹³⁹La", "count": 6, "place_Å": "1.96 1.13 -1.53", "from_the_nearest_atom_with_the_most_spin_Å": 2.73, "neighbours": "6 O at 2.39 to 2.78 Å and 1 C at 2.73 Å", "spin_on_each_atom": {"HSE06": 0.021, "DD-PBE0": 0.021, "r²SCAN": 0.021, "PBEsol": 0.024}, "spin_in_its_sphere_in_HSE06": {"s": 0.001, "p": 0.005, "d": 0.005, "f": 0.004}, "isotropic_a_MHz": {"HSE06": 44.4, "DD-PBE0": 43.7, "r²SCAN": 48.7, "PBEsol": 37.0}, "axial_b_MHz": {"HSE06": 14.7, "DD-PBE0": 14.8, "r²SCAN": 15.3, "PBEsol": 15.6}, "principal_values_in_HSE06_MHz": [73.7, 31.2, 28.2], "axis_of_b_in_HSE06": "0.85 0.49 -0.20"}, {"nucleus": "¹⁷O", "count": 6, "place_Å": "0.00 -4.57 -2.19", "from_the_nearest_atom_with_the_most_spin_Å": 5.07, "neighbours": "4 La at 2.35 to 2.43 Å", "spin_on_each_atom": {"HSE06": 0.005, "DD-PBE0": 0.005, "r²SCAN": 0.006, "PBEsol": 0.007}, "spin_in_its_sphere_in_HSE06": {"p": 0.004}, "isotropic_a_MHz": {"HSE06": -3.04, "DD-PBE0": -3.0, "r²SCAN": -3.26, "PBEsol": -2.75}, "core's_part_of_a_in_HSE06_MHz": 0.65, "axial_b_MHz": {"HSE06": -0.9, "DD-PBE0": -0.9, "r²SCAN": -0.99, "PBEsol": -1.08}, "principal_values_in_HSE06_MHz": [-4.84, -2.15, -2.13], "axis_of_b_in_HSE06": "0.00 0.96 0.28", "quadrupole_coupling_eQVzz/h_MHz": {"HSE06": -0.51, "DD-PBE0": -0.51, "r²SCAN": -0.46, "PBEsol": -0.51}, "η_in_HSE06": 0.24}, {"nucleus": "¹⁷O", "count": 6, "place_Å": "1.99 -1.16 -2.23", "from_the_nearest_atom_with_the_most_spin_Å": 3.2, "neighbours": "4 La at 2.35 to 2.39 Å", "spin_on_each_atom": {"HSE06": 0.009, "DD-PBE0": 0.009, "r²SCAN": 0.008, "PBEsol": 0.009}, "spin_in_its_sphere_in_HSE06": {"p": 0.002}, "isotropic_a_MHz": {"HSE06": -0.77, "DD-PBE0": -0.75, "r²SCAN": -1.04, "PBEsol": -0.38}, "core's_part_of_a_in_HSE06_MHz": 0.43, "axial_b_MHz": {"HSE06": -0.96, "DD-PBE0": -0.97, "r²SCAN": -1.06, "PBEsol": -0.94}, "principal_values_in_HSE06_MHz": [-2.7, 0.3, 0.09], "axis_of_b_in_HSE06": "0.73 -0.42 -0.55", "quadrupole_coupling_eQVzz/h_MHz": {"HSE06": 0.13, "DD-PBE0": 0.13, "r²SCAN": 0.13, "PBEsol": 0.14}, "η_in_HSE06": 0.6}, {"nucleus": "¹⁷O", "count": 6, "place_Å": "1.97 1.13 -4.00", "from_the_nearest_atom_with_the_most_spin_Å": 4.6, "neighbours": "4 La at 2.35 to 2.48 Å", "spin_on_each_atom": {"HSE06": 0.0, "DD-PBE0": 0.0, "r²SCAN": -0.001, "PBEsol": 0.0}, "isotropic_a_MHz": {"HSE06": 0.36, "DD-PBE0": 0.36, "r²SCAN": 0.41, "PBEsol": 0.33}, "core's_part_of_a_in_HSE06_MHz": -0.04, "axial_b_MHz": {"HSE06": -0.15, "DD-PBE0": -0.14, "r²SCAN": -0.13, "PBEsol": -0.13}, "principal_values_in_HSE06_MHz": [0.57, 0.45, 0.07], "axis_of_b_in_HSE06": "-0.58 -0.34 0.74", "quadrupole_coupling_eQVzz/h_MHz": {"HSE06": -0.56, "DD-PBE0": -0.56, "r²SCAN": -0.52, "PBEsol": -0.59}, "η_in_HSE06": 0.0}], "agreement_between_methods": {"about": "Each is against HSE06. The overlap is 1 − Σ|s − s′|/Σ(|s| + |s′|) over all atoms, and is 1 where their spins are the same. The counts and the mean are over the shells above that have a principal value of 5 MHz or more in HSE06, and the mean is of the changes' sizes, in the principal value whose axis lies nearest to that of HSE06's largest. DD-PBE0 has nearly HSE06's share of exact exchange in this host, so their agreement is little test.", "DD-PBE0": {"overlap_of_the_atoms'_spins": 1.0, "shells_with_the_same_sign_of_a": "2 of 2", "same_strongest_shell": true, "mean_change_in_the_largest_principal_value_percent": 1}, "r²SCAN": {"overlap_of_the_atoms'_spins": 0.99, "shells_with_the_same_sign_of_a": "2 of 2", "same_strongest_shell": true, "mean_change_in_the_largest_principal_value_percent": 29}, "PBEsol": {"overlap_of_the_atoms'_spins": 0.96, "shells_with_the_same_sign_of_a": "2 of 2", "same_strongest_shell": true, "mean_change_in_the_largest_principal_value_percent": 5}}, "host_crystal": {"space_group": "P-3m1", "primitive_cell_Å": ["3.9352 0.0000 0.0000", "-1.9676 3.4080 0.0000", "0.0000 0.0000 6.1270"], "supercell_matrix": [[2, 4, 0], [2, -2, 0], [-1, -2, -2]], "nearest_image_Å": 13.6}, "run_times": ["a rough start in PBEsol or PBEsol+U, an HSE06 relaxation, and the couplings in HSE06 and then in the three other methods, in VASP (120 atoms): 9,287 s on 16 vCPUs (AMD EPYC)."]}